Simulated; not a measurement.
{"formula": "WMoSe4", "space_group": "Cmm2", "property": "surface energy and band edges", "of": {"face": "(0 1 0)", "termination": "2 Se, with WMo at 1.66 Å beneath it as cut"}, "method": {"name": "r²SCAN+rVV10 on a slab, with HSE06 for the band edges that are marked so", "program": "dft", "known_error": "In our tests on ten faces, ionisation energies were on average 0.4 eV off in HSE06 and 0.8 in r²SCAN, and up to 1.1 and 1.7 too low (MgO), and seven faces' affinities 0.3 and 0.4 eV off on average, and up to 0.9 and 1.2; the surface energy is untested."}, "notes": ["Layers, chains or molecules can stay where the learned potential left them, with forces under the limit, so the outer atoms' moves are unsure.", "The cut breaks no bond between nearest neighbours.", "The slab is bare and stoichiometric. A learned potential (PET-OMat) chose its cut and starting positions, from which r²SCAN+rVV10 relaxed it, with its middle held. A reconstruction may have been missed.", "The values leave out spin–orbit coupling."], "caution": "The crystal's structure or ground state is in some doubt; see the notes after the results.", "structure": {"cell": {"a": 3.311, "b": 13.329, "c": 5.713}, "sites": [["W", "2a", 0, 0, 0], ["Mo", "2b", 0, 0.5, 0.4978], ["Se", "4e", 0, 0.1247, 0.3323], ["Se", "4e", 0, 0.3756, 0.8327]], "relaxed_in": "r²SCAN+rVV10", "starting_structure": "a calculated one from the Open Quantum Materials Database", "slab": {"atoms": 18, "thickness_A": 20.0, "surface_cell": {"a": 3.31, "b": 5.71, "gamma": 90.0}}}, "values": {"surface_energy_J_per_m2": 0.18, "cleavage_energy_meV_per_A2": 22.3, "ionisation_energy_eV": 5.16, "electron_affinity_eV": 4.08, "ionisation_energy_hse06_eV": 5.33, "electron_affinity_hse06_eV": 3.84, "gap_at_face_eV": 1.08, "tensile_surface_stress_averaged_over_directions_N_per_m": 0.1, "outer_atoms_move_out_from_slab_middle_A": {"Se": 0.0}}, "ground_state": {"method": "r²SCAN+rVV10", "program": "dft", "energy_above_hull_meV_per_atom": 6, "magnetic_order": "none"}, "notes_on_the_results": {"notes": ["The remaining notes are on the crystal's structure and ground state.", "Another structure of this formula, one from the Materials Project in space group P-6m2, lies 5 meV per atom below the crystal.", "At its size, the gap in r²SCAN+rVV10 is typically 20 to 40% too narrow, by our tests, and can be under half the real one."]}, "run_times": {"this_property": ["The learned potential PET-OMat, first guess at the structure, which DFT may not use (6 atoms): 9 s on 4 vCPUs (Intel Xeon).", "The learned potential PET-OMat, screening and relaxations of candidate slabs (at most 128 atoms, 13 faces): 2.5 min on 16 vCPUs (Intel Xeon).", "r²SCAN+rVV10 relaxation in a fixed cell (12 atoms, 15 k-points, cell with vacuum, 2 steps): 18 s on 4 vCPUs (AMD EPYC).", "r²SCAN+rVV10 relaxation in a fixed cell (18 atoms, 15 k-points, cell with vacuum, 2 steps): 14 s on 16 vCPUs (AMD EPYC).", "r²SCAN+rVV10 single point, 4 runs: from 14 s (12 atoms, 12 k-points, cell with vacuum) to 41 s (18 atoms, 28 k-points, cell with vacuum) on 4 vCPUs (AMD EPYC), summing to 95 s.", "r²SCAN+rVV10 single point with band energies (18 atoms, 28 k-points, bands at 37 k-points, cell with vacuum): 27 s on 16 vCPUs (AMD EPYC).", "r²SCAN+rVV10 single point with band energies, 2 runs (6 atoms, bands at 1 k-point): 11 s (80 k-points) and 13 s (144 k-points) on 4 vCPUs (AMD EPYC).", "HSE06 single point with band energies (6 atoms, 144 k-points, bands at 4 k-points): 33 s on 16 vCPUs (AMD EPYC).", "HSE06 single point (12 atoms, 12 k-points, cell with vacuum): 75 s on 16 vCPUs (AMD EPYC).", "Together these used 89 vCPU-minutes."]}}